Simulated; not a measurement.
{"formula": "La4MgGe2", "space_group": "Cc", "property": "electric field gradients and quadrupole couplings", "method": {"name": "r²SCAN", "program": "dft", "known_error": "In our tests on 74 crystals, 83 quadrupole couplings of various elements lay typically 10% from the measured ones, and within 25% four times in five, though small ones can be far off."}, "notes": ["The gradients are for atoms at rest. Vzz is the tensor's principal value of largest size. A coupling is the size of eQVzz/h, for the isotope's tabulated quadrupole moment Q (Stone, IAEA, INDC(NDS)-0833, 2021). A site's number counts its element's sites in the structure's order."], "caution": "Some of these results are doubtful; see the notes after them.", "structure": {"cell": {"a": 9.734, "b": 12.041, "c": 8.538, "beta": 122.13}, "sites": [["La", "4a", 0, 0.0382, 0], ["La", "4a", 0.0338, 0.4017, 0.226], ["La", "4a", 0.27, 0.3165, 0.7321], ["La", "4a", 0.4049, 0.2179, 0.2669], ["Mg", "4a", 0.284, 0.0564, 0.8886], ["Ge", "4a", 0.1539, 0.1601, 0.3851], ["Ge", "4a", 0.2363, 0.4358, 0.0519]], "relaxed_in": "r²SCAN", "starting_structure": "a calculated one from the Alexandria database"}, "values": {"sites": {"La1": {"Vzz_1e21_V_per_m2": 16.0, "asymmetry": 0.5, "Vzz_axis": "at 64° to its shortest bond (to Ge)", "isotope": "139La", "quadrupole_coupling_size_MHz": 79.8, "highest_NQR_line_MHz": 16.6}, "La2": {"Vzz_1e21_V_per_m2": 6.52, "asymmetry": 0.51, "Vzz_axis": "at 57° to its shortest bond (to Ge)", "isotope": "139La", "quadrupole_coupling_size_MHz": 32.5, "highest_NQR_line_MHz": 6.77}, "La3": {"Vzz_1e21_V_per_m2": -6.36, "asymmetry": 0.86, "Vzz_axis": "at 35° to its shortest bond (to Ge)", "isotope": "139La", "quadrupole_coupling_size_MHz": 31.7, "highest_NQR_line_MHz": 6.25}, "La4": {"Vzz_1e21_V_per_m2": 14.4, "asymmetry": 0.92, "Vzz_axis": "towards a neighbouring Mg", "isotope": "139La", "quadrupole_coupling_size_MHz": 71.5, "highest_NQR_line_MHz": 13.9}, "Mg": {"Vzz_1e21_V_per_m2": 1.25, "asymmetry": 0.8, "isotope": "25Mg", "quadrupole_coupling_size_MHz": 6.02, "highest_NQR_line_MHz": 1.64}, "Ge1": {"Vzz_1e21_V_per_m2": 4.13, "asymmetry": 0.77, "isotope": "73Ge", "quadrupole_coupling_size_MHz": 19.6, "highest_NQR_line_MHz": 3.1}, "Ge2": {"Vzz_1e21_V_per_m2": -3.78, "asymmetry": 0.4, "isotope": "73Ge", "quadrupole_coupling_size_MHz": 17.9, "highest_NQR_line_MHz": 2.94}}}, "ground_state": {"method": "r²SCAN", "program": "dft", "energy_above_hull_meV_per_atom": 112, "magnetic_order": "none"}, "notes_on_the_results": {"notes": ["At Mg, Ge1 and Ge2, a coarser mesh of k-points may change the gradient by up to a quarter, or by 0.04 × 10²¹ V/m² where it is small.", "Where the asymmetry is near 1, Vzz's sign and axis say little."]}, "run_times": {"this_property": ["r²SCAN single point with electric field gradients, 2 runs (14 atoms): 51 s (480 k-points) and 56 s (216 k-points) on 16 vCPUs (Intel Xeon)."]}}